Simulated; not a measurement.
{"formula": "LiNb8O10", "space_group": "I4_1/amd", "property": "plasma frequency and Fermi velocity", "method": {"name": "r²SCAN", "program": "The DFT code and BoltzTraP2 26.3.1", "known_error": "In our tests on 28 metals, its plasma frequencies missed the measured ones by 13% in the median and were mostly too high, most of all in the magnets Fe and FeSn, at 1.7 and 2.6 times the measured."}, "notes": ["BoltzTraP2 interpolated the bands from 108 irreducible k-points. The sums over the Fermi surface are at 300 K, without spin–orbit coupling. The plasma frequency is Drude's, unscreened. All electrons are taken to have one mean free path λ, which isn't calculated. Correlations that make electrons heavier are left out."], "structure": {"origin_choice": 2, "cell": {"a": 6.058, "c": 25.636}, "sites": [["Li", "4a", 0, 0.75, 0.125], ["Nb", "16h", 0, 0.0045, 0.5761], ["Nb", "16h", 0, 0.0073, 0.2511], ["O", "8c", 0, 0, 0], ["O", "16h", 0, 0.0175, 0.1675], ["O", "16h", 0, 0.021, 0.337]], "relaxed_in": "r²SCAN", "starting_structure": "a calculated one from the Alexandria database"}, "values": {"plasma_frequency_eV": 1.69, "rms_fermi_velocity_1e5_m_per_s": 1.81, "resistivity_times_mean_free_path_1e-16_ohm_m2": 34.0, "lowest_plasma_frequency_eV": 1.2, "highest_plasma_frequency_eV": 1.89, "resistivity_times_mean_free_path_along_best_axis_1e-16_ohm_m2": 27.8, "resistivity_times_mean_free_path_along_worst_axis_1e-16_ohm_m2": 60.8}, "ground_state": {"method": "r²SCAN", "program": "dft", "energy_above_hull_meV_per_atom": 99, "magnetic_order": "none"}, "notes_on_the_results": {"notes": ["The plasma frequency is 1.89 eV in the ab plane and 1.20 along c, with a root mean square of 1.69. On their own k-mesh, these sums have 0.41 states per eV and atom at the Fermi level.", "The resistivity times λ is 27.8 × 10⁻¹⁶ Ω m² in the ab plane and 60.8 along c, with a harmonic mean of 34.0."]}, "run_times": {"this_property": ["r²SCAN single point with band energies, 5 runs (38 atoms, 100 k-points): from 15 s (bands at 30 k-points) to 3.2 min (bands at 320 k-points) on 16 vCPUs, summing to 5.4 min.", "BoltzTraP2, band interpolation and Boltzmann transport, 3 runs (38 atoms, 11 bands): from 3 s (30 irreducible k-points) to 3 s (108 irreducible k-points) on 4 vCPUs (AMD EPYC), summing to 9 s.", "Together these used 88 vCPU-minutes."]}}